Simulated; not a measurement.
{"formula": "RhPd5", "space_group": "P4/mmm", "property": "magnetocrystalline anisotropy and orbital moments", "method": {"name": "r²SCAN with spin–orbit coupling, in the projected form, by second variation, summed by tetrahedra", "program": "dft", "known_error": "On 20 ferromagnetic metals in our tests, given their measured structures and orders, it had the measured easy direction for 16 and the anisotropy constant within a factor of two for 10, but another order can reverse its sign. r²SCAN has no unique form for spins that can tilt. On 60 random magnets with small cells, in the DFT code but with smearing, older PAW data and coarser k-meshes, the spin–orbit part in its multicollinear form, which we trust less, differed from the projected form's by a median of 21%, and had the other sign for 6. In the projected form, second variation came within 10% of self-consistent runs for 56 of the 58 of those that had both."}, "notes": ["The anisotropy is for 0 K, and includes the dipolar energy. We haven't tested the orbital moments against measurements.", "An element's sites are numbered as they come in the structure.", "The remaining notes are on the crystal's structure and ground state.", "r²SCAN can give a metal moments that are too large, or that the real one lacks, and can choose the wrong order."], "caution": "Some of these results are doubtful; see the notes after them.", "structure": {"cell": {"a": 2.745, "c": 11.82}, "sites": [["Rh", "1a", 0, 0, 0], ["Pd", "1d", 0.5, 0.5, 0.5], ["Pd", "2g", 0, 0, 0.3323], ["Pd", "2h", 0.5, 0.5, 0.1628]], "relaxed_in": "r²SCAN", "starting_structure": "a calculated one from the Alexandria database"}, "values": {"anisotropy_constant_MJ_per_m3": 0.081, "anisotropy_energy_meV_per_magnetic_atom": 0.045, "easy_axis": "c", "direction_is_clear_of_the_k_point_error": false, "spin_magnetisation_T": 0.46, "orbital_moments_μB": {"spins along c": {"Rh": 0.105, "Pd1": 0.05, "Pd2": 0.054, "Pd3": 0.053}, "spins along [110]": {"Rh": 0.103, "Pd1": 0.057, "Pd2": 0.047, "Pd3": 0.052}}}, "ground_state": {"method": "r²SCAN", "program": "dft", "energy_above_hull_meV_per_atom": 23, "magnetic_order": "ferromagnetic"}, "notes_on_the_results": {"notes": ["Spin–orbit coupling is added to the collinear state by second variation. In r²SCAN the spin moments within atomic spheres are Rh 1.33, Pd1 0.41, Pd2 0.42, Pd3 0.52 μB. The magnetic atoms are taken to be those of Rh.", "The easy axis comes out as c. Spins at right angles to it, along [110], cost 0.045 meV per magnetic atom more, so K = 0.081 MJ/m³, to within about 0.056 from the k-points and how they are summed. K is too near its error, so which direction is easier isn't settled.", "In meV per magnetic atom, the energy along [110] less that along c is made of +0.091 from spin–orbit coupling in second variation with smearing, −0.036 from removing the smearing and −0.011 from the dipolar fields between the atoms (without a sample's shape). Half the change in each element's spin–orbit energy is Rh +0.783, Pd −0.637. That splits what two elements cause together equally between them, and would add up to the first part if second order were exact.", "Orbital moments are means over a site's atoms, projected on orthogonalised (Löwdin) atomic orbitals, in second variation, and positive where parallel to the atom's spin.", "The anisotropy field 2|K|/M would be 0.44 T and the hardness 0.70, but no field, magnetic hardness or energy product is given as a value, since K's sign isn't settled.", "The elements' parts nearly cancel, so second variation may be far off a self-consistent result.", "The dipolar part is summed over the spin density of the run without spin–orbit coupling. It leaves out each atom's field on itself, taking an atom to be all the points that lie nearest to it.", "In its projected form, r²SCAN sees the spin density only along the direction that is being tested, so a tilt of the spins away from that direction has no exchange field.", "By the DFT code's own check, second variation's spin–orbit part may be off even in sign, through terms of higher order in the coupling or too coarse a k-mesh.", "The finest k-mesh has 10,800 points. The directions' energies are summed on it by tetrahedra, which have no smearing but converge more slowly with the k-mesh. The density, the spin and orbital moments and the elements' shares have a Gaussian smearing of 0.1 eV. The PAW data and the cutoff, of 495 eV, are the defaults of the DFT code.", "The remaining notes are on the crystal's structure and ground state.", "The ground state leaves out spin–orbit coupling, which is strong on Rh, and can change or remove the moments, and with them the order and any gap."]}, "run_times": {"this_property": ["r²SCAN single point (6 atoms, 400 k-points, spin-polarised): 9 s on 4 vCPUs (Intel Xeon).", "NumPy and SciPy, dipolar sum over the spin density: 2 s on 4 vCPUs (Intel Xeon).", "r²SCAN single point with force-theorem magnetic anisotropy, continued from the converged state, 2 runs (6 atoms, 400 k-points, spin-polarised): 59 s (3,200-point k-mesh for the non-self-consistent bands) and 2.0 min (10,800-point k-mesh for the non-self-consistent bands) on 4 vCPUs (Intel Xeon).", "Together these used 13 vCPU-minutes."]}}